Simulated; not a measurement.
{"formula": "RbTiSbO4", "space_group": "P2_1/m", "property": "electric field gradients and quadrupole couplings", "method": {"name": "r²SCAN", "program": "dft", "known_error": "In our tests on 74 crystals, 83 quadrupole couplings of various elements lay typically 10% from the measured ones, and within 25% four times in five, though small ones can be far off."}, "notes": ["The gradients are for atoms at rest. Vzz is the tensor's principal value of largest size. A coupling is the size of eQVzz/h, for the isotope's tabulated quadrupole moment Q (Stone, IAEA, INDC(NDS)-0833, 2021). A site's number counts its element's sites in the structure's order.", "Spin–orbit coupling is left out, which can move the gradients at and beside Sb. In our tests it moved some heavy elements' by next to nothing, and Bi's in Bi₂Se₃ by over half.", "The remaining notes are on the crystal's structure and ground state.", "In a wide-gap oxide of Ti, V, Nb, Ta, Mo or W, the gap in r²SCAN is typically 0 to 15% below the measured edge of absorption, by our tests."], "structure": {"cell": {"a": 6.728, "b": 5.995, "c": 7.174, "beta": 113.2}, "sites": [["Rb", "2e", 0.18, 0.25, 0.4716], ["Ti", "2e", 0.5849, 0.25, 0.2733], ["Sb", "2e", 0.7862, 0.25, 0.857], ["O", "2e", 0.7527, 0.25, 0.1299], ["O", "2e", 0.774, 0.25, 0.5287], ["O", "4f", 0.4215, 0.5046, 0.2397]], "relaxed_in": "r²SCAN", "starting_structure": "a calculated one from the Alexandria database"}, "values": {"sites": {"Rb": {"Vzz_1e21_V_per_m2": 4.26, "asymmetry": 0.76, "isotope": "87Rb", "quadrupole_coupling_size_MHz": 13.8, "highest_NQR_line_MHz": 7.51}, "Ti": {"Vzz_1e21_V_per_m2": -1.18, "asymmetry": 0.38, "isotope": "49Ti", "quadrupole_coupling_size_MHz": 7.03, "highest_NQR_line_MHz": 1.48}, "Sb": {"Vzz_1e21_V_per_m2": -33.4, "asymmetry": 0.15, "Vzz_axis": "at 50° to its shortest bond (to O)", "isotope": "121Sb", "quadrupole_coupling_size_MHz": 439, "highest_NQR_line_MHz": 131}, "O1": {"Vzz_1e21_V_per_m2": 4.9, "asymmetry": 0.28, "isotope": "17O", "quadrupole_coupling_size_MHz": 3.03, "highest_NQR_line_MHz": 0.895}, "O2": {"Vzz_1e21_V_per_m2": 2.87, "asymmetry": 0.27, "isotope": "17O", "quadrupole_coupling_size_MHz": 1.78, "highest_NQR_line_MHz": 0.526}, "O3": {"Vzz_1e21_V_per_m2": 7.81, "asymmetry": 0.34, "isotope": "17O", "quadrupole_coupling_size_MHz": 4.84, "highest_NQR_line_MHz": 1.42}}}, "ground_state": {"method": "r²SCAN", "program": "dft", "energy_above_hull_meV_per_atom": 50, "magnetic_order": "none"}, "notes_on_the_results": {"notes": ["By Löwdin's projections, Sb's p orbital along the axis of Vzz holds 0.87 electrons, and the two across it 0.53 each on average. These counts move charge from anions to cations, so they compare only between sites with like neighbours, and to about 0.03 electron. In our tests such counts followed large changes of a gradient, but not always those of about 10%."]}, "run_times": {"this_property": ["r²SCAN single point with electric field gradients (14 atoms, 150 k-points): 21 s on 4 vCPUs (Intel Xeon).", "r²SCAN single point (14 atoms, 150 k-points): 30 s on 4 vCPUs (AMD EPYC).", "Together these used 3.4 vCPU-minutes."]}}